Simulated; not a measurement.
{"formula": "Y3RhSn3Ge2", "space_group": "P-62m", "property": "plasma frequency and Fermi velocity", "method": {"name": "r²SCAN", "program": "The DFT code and BoltzTraP2 26.3.1", "known_error": "In our tests on 28 metals, its plasma frequencies missed the measured ones by 13% in the median and were mostly too high, most of all in the magnets Fe and FeSn, at 1.7 and 2.6 times the measured."}, "notes": ["BoltzTraP2 interpolated the bands from 576 irreducible k-points. The sums over the Fermi surface are at 300 K, without spin–orbit coupling. The plasma frequency is Drude's, unscreened. All electrons are taken to have one mean free path λ, which isn't calculated. Correlations that make electrons heavier are left out."], "values": {"plasma_frequency_eV": 3.81, "rms_fermi_velocity_1e5_m_per_s": 4.37, "resistivity_times_mean_free_path_1e-16_ohm_m2": 16.6, "lowest_plasma_frequency_eV": 3.19, "highest_plasma_frequency_eV": 4.09, "resistivity_times_mean_free_path_along_best_axis_1e-16_ohm_m2": 14.5, "resistivity_times_mean_free_path_along_worst_axis_1e-16_ohm_m2": 23.2}, "structure": {"cell": {"a": 7.472, "c": 4.205}, "sites": [["Y", "3f", 0.4059, 0, 0], ["Rh", "1a", 0, 0, 0], ["Sn", "3g", 0.7578, 0, 0.5], ["Ge", "2d", "1/3", "2/3", 0.5]], "relaxed_in": "r²SCAN", "starting_structure": "a calculated one from the Alexandria database"}, "ground_state": {"method": "r²SCAN", "program": "dft", "energy_above_hull_meV_per_atom": 78, "magnetic_order": "none"}, "notes_on_the_results": {"notes": ["The plasma frequency is 4.09 eV in the ab plane and 3.19 along c, with a root mean square of 3.81. On their own k-mesh, these sums have 0.66 states per eV and atom at the Fermi level.", "The resistivity times λ is 14.5 × 10⁻¹⁶ Ω m² in the ab plane and 23.2 along c, with a harmonic mean of 16.6."]}, "run_times": {"this_property": ["r²SCAN single point with band energies (9 atoms, 270 k-points, bands at 48 k-points): 22 s on 4 vCPUs (AMD EPYC).", "r²SCAN single point with band energies, 6 runs (9 atoms, 270 k-points): from 8 s (bands at 108 k-points) to 29 s (bands at 320 k-points) on 16 vCPUs (AMD EPYC), summing to 2.1 min.", "BoltzTraP2, band interpolation and Boltzmann transport, 4 runs (9 atoms, 5 bands): from 4 s (48 irreducible k-points) to 7 s (576 irreducible k-points) on 4 vCPUs (AMD EPYC), summing to 23 s.", "Together these used 37 vCPU-minutes."]}}